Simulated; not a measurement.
{"formula": "EuPd2Si2", "space_group": "I4/mmm", "property": "magnetic ordering temperature, exchange couplings and magnons", "method": {"name": "r²SCAN+U (U = 5.4 eV on Eu) linear response, with a classical Monte Carlo", "program": "The DFT code and UppASD 6.0.2"}, "notes": ["The spins are turned slightly, with all the electrons free to relax, and the energy is mapped on E = −Σ J e·e over pairs of unit vectors, so a positive J favours parallel spins.", "The Curie–Weiss temperature is much rougher than an ordering temperature, and can have the wrong sign where couplings compete.", "A coupling's neighbours are the number of such pairs that an atom of its first site has, on average.", "The remaining notes are on the crystal's structure and ground state.", "r²SCAN puts Eu's filled 4f levels too high, which narrows the gap of a compound of divalent Eu or closes it, and its volume can be 5% too small. It also binds trivalent Eu too weakly, by about 0.6 eV for each Eu atom beyond its usual error, in our test against measurement.", "r²SCAN can choose the wrong magnetic order in a metal."], "caution": "Some of these results are doubtful; see the notes after them.", "values": {"neel_temperature_K": 60, "mean_field_temperature_K": 71, "curie_weiss_temperature_K": -4.4, "model_keeps_the_order": true, "magnon_bandwidth_meV": 6.0, "mean_spins_with_what_they_induce_μB": {"Eu": 7.26}, "chief_couplings": [{"pair": "Eu–Eu", "distance_Å": 4.23, "neighbours": 4, "spins": "opposed", "J_meV": -1.58}, {"pair": "Eu–Eu", "distance_Å": 5.8, "neighbours": 8, "spins": "half opposed", "J_meV": -0.26}, {"pair": "Eu–Eu", "distance_Å": 5.98, "neighbours": 4, "spins": "parallel", "J_meV": 1.24}, {"pair": "Eu–Eu", "distance_Å": 8.33, "neighbours": 16, "spins": "half opposed", "J_meV": -0.18}, {"pair": "Eu–Eu", "distance_Å": 8.46, "neighbours": 4, "spins": "parallel", "J_meV": 0.68}, {"pair": "Eu–Eu", "distance_Å": 9.46, "neighbours": 8, "spins": "opposed", "J_meV": -0.1}, {"pair": "Eu–Eu", "distance_Å": 13.05, "neighbours": 8, "spins": "parallel", "J_meV": 0.16}]}, "measured": ["Measurements find no magnetic order, below a valence crossover near 160 K, down to 2 K, by magnetic susceptibility, on a single crystal (Wolf et al., arXiv:2210.12227, 2022).", "Measured: Curie-Weiss temperature 3 K."], "structure": {"cell": {"a": 4.231, "c": 9.941}, "sites": [["Eu", "2a", 0, 0, 0], ["Pd", "4d", 0, 0.5, 0.25], ["Si", "4e", 0, 0, 0.3781]], "relaxed_in": "r²SCAN", "starting_structure": "a calculated one from the Materials Project"}, "ground_state": {"method": "r²SCAN", "program": "dft", "energy_above_hull_meV_per_atom": 0, "magnetic_order": "antiferromagnetic"}, "notes_on_the_results": {"notes": ["Europium's couplings are weak, so they can be sensitive to the PAW data, to the U, and to the orbitals on which that acts, which here are orthogonalised pseudo-atomic ones.", "In this calculation it is a metal.", "All of one atom's couplings add up to: Eu +18.2 meV. In such a sum each counts as positive where it favours this order. The model fades them out between 12 and 24 Å, and each sum is of the faded ones, though the chief couplings are given whole. In the model, parallel spins lie 9.7 meV per spin above this order, with the structure held.", "In the model this order is stable against every small turn, so no spiral, canting or other order lies lower. But the DFT code, with all the couplings that its k-mesh gives and none faded out, warned that the order is unstable. So it is doubtful that the order holds, though the model keeps it.", "The magnons are from linear spin-wave theory without anisotropy, and long waves travel at 2.9 km/s in the fastest direction. The long waves' speed in the slowest direction couldn't be settled. But the long waves depend too much on distant couplings for that to be given as a value. The higher magnons would be broadened by the electrons' spin flips.", "The response is on a k-mesh of 675 points, with a smearing of 0.1 eV.", "A metal's distant couplings converge slowly. In our test on 142 metals of up to 16 atoms, by the force theorem, a k-mesh 1.5 times as fine, with the couplings faded out by 36 Å, changed the mean-field temperature by a median 1%. It changed those stiffnesses and magnon speeds that we would give as values by a median 3%, and one in ten by over 14%, and it reversed the order's stability against small turns in 9 of the metals.", "The remaining notes are on the crystal's structure and ground state.", "Learned potentials relaxed some other structures of this formula and put them higher, and DFT didn't calculate them, so one may still be lower."]}, "run_times": {"this_property": ["r²SCAN+U single point (10 atoms, 96 k-points, spin-polarised, light settings): 19 s on 4 vCPUs (AMD EPYC).", "r²SCAN+U single point with exchange couplings (10 atoms, 675 k-points, spin-polarised): 5.3 min on 16 vCPUs (Intel Xeon).", "UppASD, classical Heisenberg Monte Carlo temperature scan with the model's ground state and spin waves (2 spins and 664 couplings per cell, supercells of some thousands of spins): 5.1 min on 2 vCPUs (AMD EPYC).", "Together these used 96 vCPU-minutes."]}}